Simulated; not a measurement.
{"formula": "FeRh6Pt5", "space_group": "Immm", "property": "relaxed structure and formation energy", "method": {"name": "r²SCAN", "program": "dft", "known_error": "On magnetic metals in our tests, it missed measured formation enthalpies by 0.08 eV per atom and volumes by 2% on average. Its competing phases and elements may have used any of our builds. Put on one zero, their energies agreed within 0.13 meV per atom in nine of ten, but about one magnetic run in fifty ended in another state."}, "notes": ["A learned potential took the relaxation's first steps, and DFT finished it. No distortion of lower symmetry was looked for, except any that an order of spins or orbitals brings, so the crystal may be unstable against one.", "The values with spin–orbit coupling rest on a further run, with no atom moved and the spins started along c. All the others leave it out.", "The hull is built from a list of measured and predicted phases of these elements, in the same method. Most of those were relaxed by a learned potential and then loosely by DFT, which in a few left the potential's cell as it was.", "In our tests the cohesive energies of 22 transition metals missed by 0.4 eV per atom on average, and a compound carries its elements' errors in proportion.", "The states at the Fermi level are averaged over about 0.1 eV.", "A label such as Rh1 counts that element's sites, in the structure's order.", "The formation energy is relative to ferromagnetic bcc Fe, fcc Rh and fcc Pt.", "Our list of phases has no other structure of this formula, so none was compared.", "r²SCAN puts the magnetic metals Cr, Fe and Co too low in energy beside many of their compounds, so one that has been made can seem unstable, most of all where that element is among its competing phases. In our tests, the formation energies of CoSb, Co₂P, Zr₂Co, HfCo₂, FeGe, FeSi and Cr₃Si lay about 0.1 to 0.2 eV per atom above measured ones, but those of Pt's alloys with Cr or Fe (CrPt₃, FePt, FePt₃ and Fe₃Pt) lay about as far below.", "r²SCAN can give a metal moments that are too large, or that the real one lacks, and can choose the wrong order."], "structure": {"cell": {"a": 3.859, "b": 7.69, "c": 11.561}, "sites": [["Fe", "2a", 0, 0, 0], ["Rh", "4h", 0, 0.2594, 0.5], ["Rh", "8l", 0, 0.2454, 0.1652], ["Pt", "2d", 0.5, 0, 0.5], ["Pt", "4i", 0, 0, 0.3372], ["Pt", "4j", 0.5, 0, 0.1641]], "relaxed_in": "r²SCAN", "before_relaxation": {"source": "a calculated one from the Alexandria database", "space_group": "Immm", "cell": {"a": 3.891, "b": 7.758, "c": 11.661}, "sites": [["Fe", "2a", 0, 0, 0], ["Rh", "4h", 0, 0.2585, 0.5], ["Rh", "8l", 0, 0.2454, 0.1654], ["Pt", "2d", 0.5, 0, 0.5], ["Pt", "4i", 0, 0, 0.3369], ["Pt", "4j", 0.5, 0, 0.1636]]}}, "values": {"formation_energy_eV_per_atom": -0.084, "energy_above_hull_meV_per_atom": 30, "cohesive_energy_eV_per_atom": 5.56, "band_gap_eV": 0.0, "states_at_fermi_level_per_eV_per_atom": 1.24, "unenhanced_sommerfeld_coefficient_mJ_per_K2_per_mol_of_atoms": 2.91, "density_g_per_cm3": 15.96, "volume_Å3_per_atom": 14.3, "magnetic_order": "antiferromagnetic", "kind_of_order_is_decided_in_this_method": true, "net_moment_μB_per_formula_unit": 0.0, "formation_energy_with_spin_orbit_eV_per_atom": -0.088, "band_gap_with_spin_orbit_eV": 0.0, "states_at_fermi_level_with_spin_orbit_per_eV_per_atom": 1.2, "dimensions_of_bonding": 3, "is_polar": false, "nearest_neighbours_Å": {"Rh–Pt": 2.65, "Fe–Rh": 2.67, "Pt–Pt": 2.7}, "neighbours": {"Fe": "8 Rh (4 at 2.67 and 4 at 2.69 Å) and 4 Pt at 2.71 Å [cuboctahedron]", "Rh1": "6 Pt (2 at 2.65, 2 at 2.74 and 2 at 2.78 Å), 2 Fe at 2.67 Å and 4 Rh at 2.72 Å [cuboctahedron]", "Rh2": "1 Fe at 2.69 Å, 7 Pt at 2.70 to 2.78 Å and 4 Rh (2 at 2.72 and 2 at 2.75 Å) [cuboctahedron]", "Pt1": "4 Pt at 2.70 Å and 8 Rh (4 at 2.74 and 4 at 2.78 Å) [cuboctahedron]", "Pt2": "4 Pt (2 at 2.70 and 2 at 2.78 Å) and 8 Rh (4 at 2.74 and 4 at 2.75 Å) [cuboctahedron]", "Pt3": "8 Rh (2 at 2.65, 4 at 2.70 and 2 at 2.78 Å), 2 Fe at 2.71 Å and 2 Pt at 2.78 Å [cuboctahedron]"}, "shortest_distances_of_other_pairs_Å": {"Fe–Fe": 3.86}, "lowest_mixture_of_other_formulas": [{"formula": "Rh3Pt", "space_group": "I4/mmm", "share_of_atoms": 0.667, "formation_energy_eV_per_atom": -0.023, "structure_is_from": "the Materials Project"}, {"formula": "FePt3", "space_group": "Pm-3m", "share_of_atoms": 0.333, "formation_energy_eV_per_atom": -0.297, "structure_is_from": "the Materials Project"}], "energy_above_that_mixture_meV_per_atom": 30}, "run_times": {"relaxation_and_ground_state": ["The learned potential PET-OMat, first guess at the structure, which DFT may not use (12 atoms): 6 s on 4 vCPUs (AMD EPYC).", "r²SCAN single point, 4 runs (12 atoms): from 18 s (189 k-points, light settings) to 43 s (189 k-points, spin-polarised, light settings) on 4 vCPUs (Intel Xeon), summing to 1.9 min.", "r²SCAN single point, 7 runs (spin-polarised): from 9 s (12 atoms, 288 k-points, light settings) to 33 s (24 atoms, 270 k-points) on 16 vCPUs, summing to 2.3 min.", "r²SCAN relaxation, 2 runs (spin-polarised): 20 s (24 atoms, 120 k-points, 4 steps) and 28 s (12 atoms, 288 k-points, 5 steps) on 16 vCPUs.", "r²SCAN single point with band energies (24 atoms, 270 k-points, bands at 120 k-points, spin-polarised): 7.3 min on 16 vCPUs (Intel Xeon).", "r²SCAN single point with density of states (24 atoms, 72 k-points, 576-point k-mesh for the density of states, spin-polarised): 35 s on 16 vCPUs (AMD EPYC).", "r²SCAN+SOC single point with density of states (24 atoms, 72 k-points, 576-point k-mesh for the density of states): 3.0 min on 16 vCPUs (AMD EPYC).", "Together these used 3.9 vCPU-hours."]}}